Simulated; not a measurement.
{"formula": "Sr2FeSbO6", "space_group": "I4/m", "property": "band gap", "method": {"name": "HSE06, without phonons or spin–orbit coupling, but for the values that name the coupling", "program": "dft", "known_error": "In our tests on 44 magnetic insulators of 3d metals, HSE06 missed the measured gap, mostly an edge of absorption, by 0.7 eV on average, and was usually too wide."}, "notes": ["Whether the gap is direct is judged in the zone of the magnetic cell, which is twice as large as the crystal's primitive cell and folds its bands.", "Excitations within a partly filled d shell can absorb light far below this gap.", "That is with the moments along c, and is only an estimate, since a magnet's band edges may be other states in the two methods.", "The remaining notes are on the crystal's structure and ground state.", "r²SCAN+U can choose the wrong magnetic order, or give one to a crystal that really has none."], "structure": {"cell": {"a": 5.582, "c": 8.003}, "sites": [["Sr", "4d", 0, 0.5, 0.25], ["Fe", "2a", 0, 0, 0], ["Sb", "2b", 0, 0, 0.5], ["O", "4e", 0, 0, 0.2524], ["O", "8h", 0.2152, 0.2891, 0]], "relaxed_in": "r²SCAN+U (U = 2.5 eV on Fe)", "starting_structure": "a calculated one from the Open Quantum Materials Database"}, "values": {"band_gap_eV": 3.47, "gap_type": "indirect", "least_direct_gap_eV": 3.59, "band_gap_with_spin_orbit_eV": 3.46, "sizes_of_the_largest_moments_within_atomic_spheres_μB": {"Fe": 4.05}}, "ground_state": {"method": "r²SCAN+U", "program": "dft", "energy_above_hull_meV_per_atom": 0, "band_gap_eV": 2.49, "band_gap_with_spin_orbit_eV": 2.48, "magnetic_order": "antiferromagnetic"}, "notes_on_the_results": {"notes": ["The gap with spin–orbit coupling is HSE06's, less the 0.01 eV that the coupling takes from the gap in r²SCAN+U on this structure."]}, "run_times": {"this_property": ["HSE06 single point with band energies (20 atoms, 32 k-points, bands at 2 k-points, spin-polarised): 37 s on 16 vCPUs (AMD EPYC)."]}}